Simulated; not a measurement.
{"material": "amorphous SiO₂/largely crystalline HfO₂ with an oxide layer of Po, at 3.6×10¹⁴ cations/cm²", "family": "thinner and thicker dipole layers between amorphous silica and largely crystalline hafnia", "design": {"dopant": "Po", "codopant": null, "share": 50, "cations": 4}, "added_cations_1e14_per_cm2": {"Po": 3.63}, "method": "Learned potentials made this structure. NEP89 quenched the two films, and PET-MAD relaxed them, and then, with every mass set to 25 u, melted the middle of the stack at 5000 K, held it at 3200 K for 4.5 ps, cooled it to 1400 K in 9 ps and then to 100 K, and relaxed it. r²SCAN at 500 eV (PAW, Γ point, dipole correction) then relaxed it for up to 12 steps, towards 0.12 eV/Å. Atoms tagged 0 stayed where the potentials put them, and those tagged 2 moved as one body. The undoped stacks' and crystalline oxides' values were calculated beforehand in the DFT code, with the same PAW files. A threshold shift is the vacuum step of a blank, which is the same stack with a layer of HfO₂, less this stack's. The blank's layer has as many cations as this one. What HSE06 adds to the blank is taken from a blank with eight. No cell was tested for whether bonds still join the silica to the hafnia.", "check_against_measurements": "At this dose the method failed its check. With La, Al and Y, mean shifts from the blank were 0.165 V off, where predicting no shift gives 0.166, though the three came out in the measured order. From the stack with no layer, which wasn't the check's zero, they were 0.05 V off. The measured values were interpolated or scaled from other doses, and the other elements and quantities are unchecked at this one. No measured shift was compared for Po.", "limits": "There is no silicon channel, gate metal or fixed charge, and the layer was put at the interface by hand. The potentials have no explicit long-range electrostatics. PET-MAD's energies favour large dipoles more than r²SCAN's do, so it probably exaggerates differences between layers. The slab's free faces can set its gap. The melt's height is fixed by an assumed volume for each oxide, which the added thickness mostly repeats.", "note": "This is one small glass. Its step scatters from glass to glass by 0.6 to 1.2 V, depending on the layer, so only the mean of many is a prediction. A state's shares are as the DFT code divides it among the atoms, and another division would give other shares.", "zero_of_the_shifts": "The blank only adds HfO₂ to HfO₂, which should shift nothing, yet its vacuum step lies 0.21 ± 0.05 V from that of the stack with no layer, for an unknown cause. So the zero of these shifts is unsure by about that much, and those from the blank were mostly more negative than the measured ones.", "threshold_shift_of_all_cells_V": {"mean": -0.795, "standard_error": 0.072, "cells": 125, "mean_from_the_stack_with_no_layer": -0.567}, "r2SCAN": {"vacuum_step_hafnia_less_silica_eV": -0.788, "slab_gap_eV": 3.278, "highest_filled_state_shares": {"O": 0.93, "Si": 0.01, "Hf": 0.03, "Po": 0.03}, "lowest_empty_state_shares": {"O": 0.47, "Si": 0.04, "Hf": 0.0, "Po": 0.48}, "threshold_shift_V": -1.203, "largest_force_left_eV_per_angstrom": 0.182, "dopants": {"Po": {"effective_coordination_number": 3.7, "oxygen_bond_angstrom": 2.086, "share_of_its_oxygens_on_Si": 0.43, "share_of_its_oxygens_on_Hf": 0.57}}, "Si_O_Si_bridges": 40, "oxygens_on_one_Si": 16, "O_O_bonds": 0}, "structure_from_the_learned_potentials": {"cell_angstrom": [10.5, 10.5, 28.0], "elements": "O O O Si O Si O Si O O O Si Si O Si O Si O O Si O O O Si Si O O O Si Si O Si O Si O Si O Si O Si O O Si O Si O O O O Si O O O O O O O O O O Si O Si O Si O O O O O Si O Hf Hf O Hf O O O O O O Hf O Hf Hf O Hf O Hf O O O O O Hf Hf Hf O O Hf O Hf O O O O Hf Hf O O O Hf O O O Hf O O Hf O O O Hf O O O O O O Hf O Hf O O O Hf O O Hf O O Hf O O O O Po O O Po Po Po O O O", "tags": "111010011010001111101001000000111001010101100100101101010011110010001110222112122122121111221112111212121121212122121122212221212111212212121221111111111111", "positions_angstrom": [[2.532, 5.686, 9.802], [3.59, 10.044, 12.168], [4.72, 0.442, 9.829], [3.048, 6.274, 8.414], [10.464, 9.275, 12.384], [3.704, 4.766, 5.948], [3.866, 1.414, 7.459], [5.03, 0.577, 16.984], [4.808, 6.053, 15.737], [5.513, 8.206, 5.334], [6.801, 6.715, 12.217], [8.765, 9.824, 6.266], [5.03, 0.634, 8.276], [2.208, 0.648, 5.51], [3.42, 8.487, 12.858], [7.132, 2.892, 16.827], [5.614, 6.951, 8.997], [8.899, 0.059, 14.313], [8.728, 1.78, 9.687], [8.962, 6.721, 6.458], [6.922, 9.419, 12.108], [8.94, 5.704, 7.737], [10.147, 10.12, 5.422], [2.026, 6.134, 11.262], [7.987, 1.631, 8.253], [7.657, 6.452, 5.487], [0.04, 3.918, 8.894], [5.44, 9.821, 7.384], [5.764, 9.775, 5.777], [8.961, 4.293, 8.534], [4.519, 10.0, 18.052], [8.687, 4.313, 14.398], [0.689, 1.301, 9.266], [3.611, 1.467, 5.858], [2.461, 5.691, 5.345], [7.176, 7.995, 11.341], [8.666, 0.412, 7.456], [10.273, 2.491, 9.781], [1.766, 6.825, 7.592], [1.022, 10.205, 9.093], [6.324, 6.992, 7.531], [8.388, 4.605, 10.044], [3.416, 0.452, 10.812], [6.371, 1.542, 8.326], [6.106, 6.777, 5.926], [9.598, 9.043, 18.114], [8.414, 3.063, 7.604], [5.112, 5.533, 5.522], [2.398, 10.09, 9.899], [1.471, 6.856, 5.983], [0.585, 6.878, 11.187], [0.014, 9.173, 9.789], [4.819, 0.511, 5.182], [2.771, 2.472, 13.433], [8.879, 8.308, 6.862], [5.594, 5.455, 9.65], [3.632, 4.993, 7.569], [3.628, 3.132, 5.536], [4.348, 4.126, 11.988], [10.092, 3.006, 11.318], [10.252, 8.275, 11.125], [6.315, 8.033, 9.962], [1.202, 9.896, 5.928], [1.726, 8.403, 5.449], [8.842, 4.072, 11.56], [1.096, 9.805, 7.533], [4.09, 7.516, 8.612], [7.354, 10.024, 5.45], [7.367, 3.437, 11.94], [6.498, 0.893, 14.303], [2.871, 3.321, 12.089], [10.402, 6.494, 5.716], [4.084, 9.518, 22.384], [9.341, 9.513, 22.396], [5.231, 0.764, 22.818], [2.738, 9.411, 18.621], [4.641, 2.07, 17.594], [0.304, 2.512, 21.0], [1.53, 7.733, 19.156], [5.556, 6.016, 20.999], [5.227, 4.267, 22.813], [4.026, 7.495, 18.442], [4.08, 6.014, 22.384], [8.087, 2.513, 20.813], [8.02, 1.275, 15.74], [1.422, 0.764, 21.282], [10.294, 8.203, 15.257], [0.36, 7.866, 17.156], [1.605, 4.272, 19.185], [8.068, 5.834, 18.739], [0.307, 9.514, 21.001], [8.082, 6.016, 20.813], [6.956, 0.858, 19.293], [6.832, 4.191, 19.214], [2.938, 2.056, 10.956], [1.416, 7.763, 21.278], [5.481, 4.135, 16.717], [2.756, 2.615, 18.477], [9.625, 6.322, 17.696], [2.79, 0.769, 22.757], [0.299, 4.474, 17.19], [10.484, 7.759, 22.811], [2.798, 5.982, 18.663], [5.226, 7.765, 22.815], [4.743, 8.028, 13.584], [4.26, 0.51, 15.561], [8.045, 0.765, 22.775], [6.083, 6.566, 14.059], [4.081, 2.514, 22.386], [2.009, 0.788, 19.094], [2.83, 6.011, 20.795], [6.971, 7.778, 15.258], [1.418, 4.262, 21.279], [2.835, 9.525, 20.796], [6.621, 0.048, 16.83], [5.562, 9.517, 21.005], [7.977, 2.541, 18.665], [9.228, 4.853, 12.902], [2.787, 4.266, 22.752], [9.338, 2.51, 22.396], [0.302, 6.012, 20.996], [7.134, 7.836, 19.005], [8.041, 7.765, 22.77], [6.672, 4.265, 21.295], [10.484, 4.261, 22.814], [5.545, 1.694, 12.112], [2.834, 2.512, 20.795], [1.595, 6.055, 17.054], [2.788, 7.766, 22.747], [8.912, 1.076, 17.546], [7.886, 9.727, 18.549], [9.344, 4.004, 18.549], [9.336, 6.011, 22.395], [6.608, 5.855, 17.375], [8.04, 4.264, 22.769], [8.091, 9.522, 20.814], [4.558, 1.753, 14.049], [10.488, 0.762, 22.816], [1.515, 2.889, 17.013], [6.676, 0.766, 21.299], [2.214, 8.602, 13.913], [5.561, 2.515, 21.006], [6.671, 7.766, 21.296], [7.244, 4.978, 14.672], [3.045, 7.269, 11.811], [1.791, 9.26, 16.93], [9.833, 4.6, 15.496], [5.732, 3.486, 10.675], [8.575, 2.68, 14.369], [1.905, 4.642, 11.981], [7.593, 0.772, 12.619], [5.63, 7.614, 16.899], [0.554, 9.754, 14.31], [4.931, 3.345, 15.032], [3.979, 4.439, 18.073], [8.728, 7.847, 10.961]]}, "structure_after_r2SCAN": {"cell_angstrom": [10.5, 10.5, 28.0], "elements": "O O O Si O Si O Si O O O Si Si O Si O Si O O Si O O O Si Si O O O Si Si O Si O Si O Si O Si O Si O O Si O Si O O O O Si O O O O O O O O O O Si O Si O Si O O O O O Si O Hf Hf O Hf O O O O O O Hf O Hf Hf O Hf O Hf O O O O O Hf Hf Hf O O Hf O Hf O O O O Hf Hf O O O Hf O O O Hf O O Hf O O O Hf O O O O O O Hf O Hf O O O Hf O O Hf O O Hf O O O O Po O O Po Po Po O O O", "tags": "111010011010001111101001000000111001010101100100101101010011110010001110222112122122121111221112111212121121212122121122212221212111212212121221111111111111", "positions_angstrom": [[2.512, 5.741, 9.818], [3.515, 10.123, 12.156], [4.71, 0.501, 9.837], [3.048, 6.274, 8.414], [10.318, 9.392, 12.382], [3.704, 4.766, 5.948], [3.866, 1.414, 7.459], [4.896, 0.847, 17.042], [4.722, 6.255, 15.691], [5.513, 8.206, 5.334], [6.73, 6.84, 12.251], [8.765, 9.824, 6.266], [5.03, 0.634, 8.276], [2.208, 0.648, 5.51], [3.365, 8.578, 12.867], [6.995, 3.13, 16.839], [5.617, 6.967, 9.004], [8.862, 0.264, 14.367], [8.706, 1.79, 9.698], [8.962, 6.721, 6.458], [6.965, 9.514, 12.079], [8.94, 5.704, 7.737], [10.147, 10.12, 5.422], [2.025, 6.217, 11.279], [7.987, 1.631, 8.253], [7.657, 6.452, 5.487], [0.04, 3.918, 8.894], [5.44, 9.821, 7.384], [5.764, 9.775, 5.777], [8.961, 4.293, 8.534], [4.361, 10.294, 18.113], [8.626, 4.494, 14.395], [0.663, 1.323, 9.275], [3.611, 1.467, 5.858], [2.461, 5.691, 5.345], [7.158, 8.068, 11.328], [8.666, 0.412, 7.456], [10.25, 2.509, 9.801], [1.766, 6.825, 7.592], [1.009, 10.232, 9.086], [6.324, 6.992, 7.531], [8.398, 4.64, 10.033], [3.386, 0.518, 10.799], [6.371, 1.542, 8.326], [6.106, 6.777, 5.926], [9.446, 9.317, 18.141], [8.414, 3.063, 7.604], [5.112, 5.533, 5.522], [2.4, 10.14, 9.865], [1.471, 6.856, 5.983], [0.602, 6.995, 11.239], [-0.003, 9.22, 9.794], [4.819, 0.511, 5.182], [2.715, 2.553, 13.406], [8.879, 8.308, 6.862], [5.608, 5.48, 9.669], [3.632, 4.993, 7.569], [3.628, 3.132, 5.536], [4.294, 4.198, 11.945], [10.044, 3.032, 11.336], [10.205, 8.344, 11.137], [6.302, 8.085, 9.946], [1.202, 9.896, 5.928], [1.726, 8.403, 5.449], [8.806, 4.131, 11.558], [1.096, 9.805, 7.533], [4.09, 7.516, 8.612], [7.354, 10.024, 5.45], [7.32, 3.511, 11.921], [6.424, 0.99, 14.321], [2.823, 3.401, 12.063], [10.402, 6.494, 5.716], [3.921, 9.822, 22.407], [9.178, 9.818, 22.42], [5.068, 1.07, 22.841], [2.562, 9.714, 18.636], [4.5, 2.354, 17.612], [0.142, 2.818, 21.023], [1.362, 8.031, 19.168], [5.393, 6.321, 21.022], [5.064, 4.572, 22.837], [3.867, 7.788, 18.431], [3.917, 6.319, 22.407], [7.924, 2.818, 20.836], [7.905, 1.5, 15.786], [1.259, 1.07, 21.305], [10.179, 8.351, 15.266], [0.212, 8.127, 17.203], [1.446, 4.574, 19.2], [7.911, 6.102, 18.758], [0.144, 9.819, 21.024], [7.919, 6.321, 20.836], [6.794, 1.157, 19.313], [6.681, 4.465, 19.228], [2.904, 2.127, 10.928], [1.254, 8.068, 21.301], [5.334, 4.368, 16.725], [2.609, 2.915, 18.517], [9.458, 6.591, 17.691], [2.628, 1.074, 22.78], [0.17, 4.758, 17.225], [10.321, 8.064, 22.835], [2.657, 6.273, 18.695], [5.063, 8.07, 22.838], [4.698, 8.248, 13.652], [4.159, 0.731, 15.602], [7.882, 1.07, 22.798], [6.08, 6.821, 14.128], [3.918, 2.819, 22.409], [1.848, 1.086, 19.105], [2.667, 6.316, 20.818], [6.91, 8.046, 15.361], [1.255, 4.568, 21.302], [2.672, 9.83, 20.82], [6.477, 0.3, 16.885], [5.399, 9.822, 21.028], [7.835, 2.822, 18.693], [9.18, 4.953, 12.876], [2.624, 4.571, 22.776], [9.176, 2.815, 22.419], [0.139, 6.316, 21.019], [6.947, 8.128, 18.981], [7.878, 8.07, 22.793], [6.509, 4.57, 21.318], [10.321, 4.566, 22.837], [5.486, 1.79, 12.11], [2.671, 2.817, 20.819], [1.454, 6.345, 17.086], [2.625, 8.072, 22.77], [8.782, 1.349, 17.581], [7.741, 10.005, 18.612], [9.19, 4.296, 18.565], [9.173, 6.316, 22.418], [6.433, 6.117, 17.412], [7.878, 4.569, 22.792], [7.928, 9.827, 20.837], [4.52, 1.912, 14.066], [10.325, 1.067, 22.84], [1.396, 3.177, 17.045], [6.513, 1.071, 21.322], [2.099, 8.657, 13.855], [5.398, 2.82, 21.029], [6.508, 8.071, 21.319], [7.214, 5.214, 14.667], [3.085, 7.315, 11.837], [1.644, 9.535, 16.922], [9.763, 4.792, 15.496], [5.684, 3.507, 10.705], [8.447, 2.871, 14.391], [1.858, 4.721, 11.983], [7.576, 0.84, 12.696], [5.468, 7.85, 16.901], [0.478, 9.838, 14.284], [4.878, 3.519, 15.018], [3.826, 4.732, 18.074], [8.703, 7.85, 10.939]]}, "run_times": ["melt and quench of 2 cells with the learned potential PET-MAD, 64 runs (156 atoms): 1,996 to 5,693 s each on 4 vCPUs (AMD EPYC, Intel Xeon).", "r²SCAN relaxation, 128 runs (156 atoms): 351 to 2,498 s each on 16 vCPUs (AMD EPYC, Intel Xeon).", "HSE06 single point, 4 runs (156 atoms): 860 to 1,402 s each on 16 vCPUs (AMD EPYC, Intel Xeon)."]}